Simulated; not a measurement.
{"defect": "a vacancy of As", "place": "3.7 Å into the In₀.₅Ga₀.₅As from interface 1, the (001) interface of In₀.₅Ga₀.₅As under In₀.₅Al₀.₅As", "stack": "In₀.₅Al₀.₅As on In₀.₅Ga₀.₅As(001)", "series": ["the As vacancy in a stack of In₀.₅Al₀.₅As on In₀.₅Ga₀.₅As(001), by its depth at interface 1, the (001) interface of In₀.₅Ga₀.₅As under In₀.₅Al₀.₅As"], "model": "The clean cell has 192 atoms and is 11.8 × 11.8 Å in the plane. It repeats 19 Å of In₀.₅Ga₀.₅As and 16 Å of In₀.₅Al₀.₅As, with no vacuum. The cell is a coherent (001) superlattice of 19 Å of In₀.₅Ga₀.₅As and 16 Å of In₀.₅Al₀.₅As, with InP's r²SCAN lattice constant in the plane (a = 5.907 Å). The In₀.₅Ga₀.₅As is stretched by 0.3%. The In₀.₅Al₀.₅As is stretched by 0.3%. An alloy is ordered, so that each site's four neighbours have their sublattice's mean composition, and its band edges differ somewhat from a random one's. It was built from the ideal lattices, and r²SCAN relaxed its atoms and its period.", "method": "Plane-wave PAW DFT in our DFT code, with waves that fade out about a cutoff of 510 eV and end at 561, the one k-point (¼, ¼, ¼) and 0.01 eV of Gaussian smearing. The meta-GGA r²SCAN and the screened hybrid HSE06 each relaxed all the atoms, at a fixed lattice. The learned potential PET-MAD, which knows no charge, relaxed 70 starts near this site and proposed 22 forms. Rough neutral single points, and then the relaxed states' orbitals, suggested which charges could be stable with the Fermi level between about -0.2 and 1.2 eV on HSE06's scale below. No charge past ±4 was tried, nor past ±2 in a cell that differs from the clean one only by an O atom or an added H. r²SCAN relaxed the likeliest forms, and some that were built by rule, with the charge +3, +2, +1, 0, −1, −2, −3 or −4. In each charge that it held, it also relaxed any new form among the lowest two that another learned potential found from those forms and 32 or more distortions. That search had two rounds, whose starts and forms are counted together, repeats included. The second had more and other distortions, and handed up to twice as many forms to r²SCAN. HSE06 relaxed the lowest of them and further starts, with the charge +3, +2, +1, 0, −1, −2 or −3. Each charge's lowest state was then solved again, in every functional, with a free spin and a search for lower electronic states. A charge counts only if it stays at the defect. Its periodic images are removed by this study's own solution of Komsa and Pasquarello's model, with a Gaussian charge and a fitted dipole between layers of calculated permittivity, lined up at the far atoms. As a check, HSE06 relaxed each state again in a cell of twice the area, without that search. A layer's band edges are calculated apart, in the same functional on a k-mesh, and lined up by the potential at its inner atoms. They are the bulk material's, and lack a thin layer's confinement, though a monolayer's are those of the lone sheet. A crystal's have r²SCAN's shift from spin–orbit coupling, which nothing else has, and a glass's lie in the tails of its bands. No energy has vibrations or temperature.", "known_errors": "Against 10 measured levels of dangling bonds at Si and SiC under SiO₂, HSE06 was 0.58 eV off on average (28% of the gap). That failed our check, as it did no better between like cases than predicting no change. On Si its +1/0 levels were on average 0.31 eV too low (28%), and its 0/−1 levels 0.13 eV too high (12%). On SiC those of a C adatom over a second-layer C, which may not be the measured centre, were 2.01 eV too high (62%). Against 46 measured levels of main-group defects in bulk crystals, placed in the middle of such stacks' channels, HSE06 gave a value for 43, and was 0.13 eV off on average (7% of the gap). That missed our marks, but beat predicting no change between like cases. Against 24 measured levels of transition metals placed likewise, HSE06 was 0.18 eV off on average (13% of the gap). That passed our check. Against 7 measured valence offsets of heterojunctions, HSE06 was 0.12 eV off on average (23% of their size). That missed our marks, but beat predicting no change between like cases. HSE06's isotropic hyperfine couplings were a median of 22% from 9 measured ones. That missed our marks, but beat predicting no change between like cases. This stack's HSE06 barrier for holes from In₀.₅Ga₀.₅As into In₀.₅Al₀.₅As, as a mean over its interfaces, is 0.00 eV (1%) over the median of 2 laboratories' measurements. A 4×4 k-mesh moved r²SCAN's formation energies of seven defects by up to 0.03 eV (about 1%) in a stack on Si that is 12 Å wide, and a Si vacancy's by 0.18 eV (about 5%) in one of 11 Å. The search for forms had one round unless the method says two, and it can miss a lower one, above all in a glass. After one round, a harder search put some charge over 0.1 eV lower in r²SCAN in 18 of 70 random defects, by 0.55 eV on average (19% of those formation energies) and up to 1.3. After two, a third round did so in 8 of 50 others, by 0.47 eV on average (23% of those formation energies) and up to 1.0. A state with fewer than two unpaired electrons had our DFT code's light search for lower electronic states, and its standard one lowered none of 180 such states. In 139 defects, VASP's r²SCAN levels on the same structures differed by 0.02 eV on average (0.8% of the first layer's HSE06 gap).", "notes": ["In HSE06's charge −3 a neighbouring In has moved into the vacant site and left its own, which makes another defect. So a level between such a charge and another joins two different defects.", "A cell of twice the area moves HSE06's energy of charge −1 by +0.25 eV and −3 by +0.18 eV, so the values aren't converged to better than that.", "At a level outside the gap of In₀.₅Ga₀.₅As, one of the two charges would in time give its carrier to those bands. It stays at the defect here, since this thin cell's gap is wider or its own atoms hold it."], "conventions": "Edges, levels and orbitals count from each functional's own valence edge of In₀.₅Ga₀.₅As, where that layer comes nearest to the defect. A formation energy has the Fermi level there, and exchanges atoms with grey As. A solid element has its r²SCAN structure, with rVV10 for As, a dense k-mesh, and no spin unless it's Cr, Mn, Fe, Co or Ni. Atoms keep their numbers in the clean stack. The near atoms' places count from the defect's centre, with z across the layers. Each is at its periodic image nearest that, so a bond may cross the cell's edge. An IAO charge is an atom's charge in our DFT code's intrinsic atomic orbitals. A distortion includes any shift of whole layers against each other, which so small a cell can exaggerate.", "the_site_in_the_clean_stack_in_HSE06": {"atoms": [{"atom": "As86", "bonds_angstrom": ["Ga 2.487", "Ga 2.488", "In 2.619", "In 2.621"], "bond_angles_degrees": [105.3, 108.6, 109.7, 109.7, 109.7, 113.5], "iao_charge": -0.17}], "distances_between_its_neighbours_angstrom": [4.15, 4.16, 4.16, 4.18, 4.18, 4.18]}, "band_edges_eV": {"HSE06": {"In₀.₅Ga₀.₅As": {"valence": 0.0, "conduction": 0.51}, "In₀.₅Al₀.₅As": {"valence": -0.22, "conduction": 1.11}}, "HISS": {"In₀.₅Ga₀.₅As": {"valence": 0.0, "conduction": 0.83}, "In₀.₅Al₀.₅As": {"valence": -0.24, "conduction": 1.46}}, "TASK": {"In₀.₅Ga₀.₅As": {"valence": 0.0, "conduction": 0.82}, "In₀.₅Al₀.₅As": {"valence": -0.26, "conduction": 1.62}}, "r²SCAN": {"In₀.₅Ga₀.₅As": {"valence": 0.0, "conduction": 0.19}, "In₀.₅Al₀.₅As": {"valence": -0.22, "conduction": 0.85}}, "G₀W₀ from HSE06, in the bulk crystal, on HSE06's scale, with no like correction to the defect's levels": {"known_error": "G₀W₀'s edges aren't shown to be better than the hybrids'. It has no vertex terms or vibrations, its gap of Si is 1.41 eV, or 26% over the 1.12 measured at room temperature, and a start from r²SCAN made seven crystals' gaps 6 to 15% narrower.", "In₀.₅Ga₀.₅As": {"valence": -0.54, "conduction": 0.13}, "In₀.₅Al₀.₅As": {"valence": -0.81, "conduction": 0.78}}}, "lowest held charges as the Fermi level rises through the gap of In₀.₅Ga₀.₅As": {"HSE06": ["+1"], "HISS": ["+1"], "TASK": ["+1", "0", "−1"], "r²SCAN": ["+1"]}, "charge_transition_levels": [{"charges": "+3/+2", "eV": {"HSE06": 0.0, "HISS": 0.16, "TASK": -0.27}, "against In₀.₅Ga₀.₅As": {"in the gap": ["HSE06", "HISS"], "under the valence edge": ["TASK"]}, "in_HSE06": {"both_charges_can_be_the_lowest": false, "mass_weighted_distortion_angstrom_root_u": 10.1, "from the edges of In₀.₅Ga₀.₅As, eV": {"over_valence": 0.0, "under_conduction": 0.51}, "from the edges of In₀.₅Al₀.₅As, eV": {"over_valence": 0.22, "under_conduction": 1.11}, "at the fixed atoms of charge +3": {"vertical_level_eV": 0.51, "relaxation_energy_eV": 0.51}, "eV in a cell of twice the area": 0.02}}, {"charges": "+3/+1", "eV": {"HSE06": -0.29, "HISS": -0.12, "TASK": -0.53, "r²SCAN": -0.52}, "against In₀.₅Ga₀.₅As": {"under the valence edge": ["HSE06", "HISS", "TASK", "r²SCAN"]}, "in_HSE06": {"both_charges_can_be_the_lowest": true, "mass_weighted_distortion_angstrom_root_u": 18.1, "note": "The two charges differ in their bonds, so the distortion and any relaxation energy include that rebonding, which may have a barrier.", "from the edges of In₀.₅Ga₀.₅As, eV": {"over_valence": -0.29, "under_conduction": 0.81}, "from the edges of In₀.₅Al₀.₅As, eV": {"over_valence": -0.07, "under_conduction": 1.4}, "eV in a cell of twice the area": -0.27}}, {"charges": "+2/+1", "eV": {"HSE06": -0.58, "TASK": -0.79}, "against In₀.₅Ga₀.₅As": {"under the valence edge": ["HSE06", "HISS", "TASK"]}, "in_HSE06": {"both_charges_can_be_the_lowest": false, "mass_weighted_distortion_angstrom_root_u": 8.1, "note": "The two charges differ in their bonds, so the distortion and any relaxation energy include that rebonding, which may have a barrier.", "from the edges of In₀.₅Ga₀.₅As, eV": {"over_valence": -0.58, "under_conduction": 1.1}, "from the edges of In₀.₅Al₀.₅As, eV": {"over_valence": -0.36, "under_conduction": 1.69}, "at the fixed atoms of charge +2": {"vertical_level_eV": 0.12, "relaxation_energy_eV": 0.7}, "eV in a cell of twice the area": -0.56}}, {"charges": "+1/0", "eV": {"HSE06": 0.78, "HISS": 0.99, "TASK": 0.69, "r²SCAN": 0.52}, "against In₀.₅Ga₀.₅As": {"over the conduction edge": ["HSE06", "HISS", "r²SCAN"], "in the gap": ["TASK"]}, "in_HSE06": {"both_charges_can_be_the_lowest": false, "mass_weighted_distortion_angstrom_root_u": 5.9, "from the edges of In₀.₅Ga₀.₅As, eV": {"over_valence": 0.78, "under_conduction": -0.27}, "from the edges of In₀.₅Al₀.₅As, eV": {"over_valence": 1.0, "under_conduction": 0.33}, "at the fixed atoms of charge +1": {"vertical_level_eV": 1.2, "relaxation_energy_eV": 0.42}, "at the fixed atoms of charge 0": {"vertical_level_eV": 0.37}, "eV in a cell of twice the area": 0.86}}, {"charges": "+1/−1", "eV": {"HSE06": 0.74, "HISS": 0.98, "TASK": 0.7, "r²SCAN": 0.5}, "against In₀.₅Ga₀.₅As": {"over the conduction edge": ["HSE06", "HISS", "r²SCAN"], "in the gap": ["TASK"]}, "in_HSE06": {"both_charges_can_be_the_lowest": true, "mass_weighted_distortion_angstrom_root_u": 11.9, "note": "The two charges differ in their bonds, so the distortion and any relaxation energy include that rebonding, which may have a barrier.", "from the edges of In₀.₅Ga₀.₅As, eV": {"over_valence": 0.74, "under_conduction": -0.23}, "from the edges of In₀.₅Al₀.₅As, eV": {"over_valence": 0.96, "under_conduction": 0.37}, "eV in a cell of twice the area": 0.85}}, {"charges": "0/−1", "eV": {"HSE06": 0.7, "HISS": 0.97, "TASK": 0.71, "r²SCAN": 0.48}, "against In₀.₅Ga₀.₅As": {"over the conduction edge": ["HSE06", "HISS", "r²SCAN"], "in the gap": ["TASK"]}, "in_HSE06": {"both_charges_can_be_the_lowest": false, "note": "The two charges differ in their bonds, so the distortion and any relaxation energy include that rebonding, which may have a barrier.", "from the edges of In₀.₅Ga₀.₅As, eV": {"over_valence": 0.7, "under_conduction": -0.19}, "from the edges of In₀.₅Al₀.₅As, eV": {"over_valence": 0.93}, "at the fixed atoms of charge 0": {"vertical_level_eV": 1.1, "relaxation_energy_eV": 0.4}, "at the fixed atoms of charge −1": {"vertical_level_eV": 0.4, "relaxation_energy_eV": 0.3}, "eV in a cell of twice the area": 0.84}}, {"charges": "−1/−2", "eV": {"HSE06": 1.18, "HISS": 1.43, "TASK": 1.14, "r²SCAN": 0.88}, "against In₀.₅Ga₀.₅As": {"over the conduction edge": ["HSE06", "HISS", "TASK", "r²SCAN"]}, "in_HSE06": {"both_charges_can_be_the_lowest": false, "note": "The two charges differ in their bonds, so the distortion and any relaxation energy include that rebonding, which may have a barrier.", "from the edges of In₀.₅Ga₀.₅As, eV": {"over_valence": 1.18, "under_conduction": -0.66}, "from the edges of In₀.₅Al₀.₅As, eV": {"over_valence": 1.4, "under_conduction": -0.06}, "at the fixed atoms of charge −2": {"vertical_level_eV": 0.68, "relaxation_energy_eV": 0.5}, "eV in a cell of twice the area": 1.01}}, {"charges": "−1/−3", "eV": {"HSE06": 1.08, "HISS": 1.29, "TASK": 1.06, "r²SCAN": 0.82}, "against In₀.₅Ga₀.₅As": {"over the conduction edge": ["HSE06", "HISS", "TASK", "r²SCAN"]}, "in_HSE06": {"both_charges_can_be_the_lowest": true, "mass_weighted_distortion_angstrom_root_u": 12.7, "note": "The two charges differ in their bonds, so the distortion and any relaxation energy include that rebonding, which may have a barrier.", "from the edges of In₀.₅Ga₀.₅As, eV": {"over_valence": 1.08, "under_conduction": -0.57}, "from the edges of In₀.₅Al₀.₅As, eV": {"over_valence": 1.31, "under_conduction": 0.03}, "eV in a cell of twice the area": 1.05}}, {"charges": "−2/−3", "eV": {"HSE06": 0.99, "HISS": 1.16, "TASK": 0.98, "r²SCAN": 0.77}, "against In₀.₅Ga₀.₅As": {"over the conduction edge": ["HSE06", "HISS", "TASK", "r²SCAN"]}, "in_HSE06": {"both_charges_can_be_the_lowest": false, "from the edges of In₀.₅Ga₀.₅As, eV": {"over_valence": 0.99, "under_conduction": -0.48}, "from the edges of In₀.₅Al₀.₅As, eV": {"over_valence": 1.21, "under_conduction": 0.12}, "at the fixed atoms of charge −2": {"vertical_level_eV": 1.23, "relaxation_energy_eV": 0.24}, "at the fixed atoms of charge −3": {"vertical_level_eV": 0.77, "relaxation_energy_eV": 0.22}, "eV in a cell of twice the area": 1.08}}], "U = E(q+1) + E(q−1) − 2E(q), in eV, by q": {"+2": {"HSE06": -0.58, "HISS": -0.57, "TASK": -0.52}, "+1": {"HSE06": 1.36, "HISS": 1.4, "TASK": 1.48}, "0": {"HSE06": -0.08, "HISS": -0.02, "TASK": 0.02, "r²SCAN": -0.04}, "−1": {"HSE06": 0.47, "HISS": 0.46, "TASK": 0.43, "r²SCAN": 0.4}, "−2": {"HSE06": -0.18, "HISS": -0.27, "TASK": -0.16, "r²SCAN": -0.11}}, "charge_states": [{"charge": "+3", "formation_energy_eV": {"HSE06": 2.68, "HISS": 2.57, "r²SCAN": 3.33}, "in_HSE06": {"net_spin_moment_mu_B": 0, "atoms": [{"atom": "Ga93", "bonds_angstrom": {"As101": 2.405, "As98": 2.413, "As81": 2.42}, "bond_angles_degrees": [117.6, 118.3, 121.0], "iao_charge": 0.25, "iao_charge_in_the_clean_stack": 0.11}, {"atom": "Ga78", "bonds_angstrom": {"As70": 2.404, "As66": 2.413, "As82": 2.421}, "bond_angles_degrees": [117.9, 118.2, 120.9], "iao_charge": 0.25, "iao_charge_in_the_clean_stack": 0.11}, {"atom": "In75", "bonds_angstrom": {"As68": 2.56, "As69": 2.564, "As83": 2.566}, "bond_angles_degrees": [115.6, 119.1, 119.7], "iao_charge": 0.38, "iao_charge_in_the_clean_stack": 0.24}, {"atom": "In92", "bonds_angstrom": {"As100": 2.564, "As102": 2.566, "As84": 2.57}, "bond_angles_degrees": [115.4, 119.2, 120.4], "iao_charge": 0.38, "iao_charge_in_the_clean_stack": 0.24}], "distances_across_the_defect_angstrom": {"In75–In92": 4.98, "Ga78–In75": 5.09, "Ga93–In75": 5.09, "Ga93–In92": 5.09, "Ga78–In92": 5.11, "Ga93–Ga78": 5.25}, "largest_move_of_a_host_atom_angstrom": {"within 5 Å": 0.64, "beyond": 0.14}, "localised_orbitals": [{"eV": 0.51, "spin": "both", "filling": 0.0, "share_on_the_near_atoms": 0.69, "largest_shares": {"In92": 0.17, "In75": 0.13, "Ga93": 0.12, "Ga78": 0.09}}, {"eV": 1.39, "spin": "both", "filling": 0.0, "share_on_the_near_atoms": 0.53, "largest_shares": {"In75": 0.14, "Ga93": 0.11, "Ga78": 0.05, "In92": 0.03}}, {"eV": 1.58, "spin": "both", "filling": 0.0, "share_on_the_near_atoms": 0.56, "largest_shares": {"In92": 0.19, "Ga93": 0.17, "As87": 0.03, "As81": 0.03}}], "included_correction_for_periodic_images_eV": 0.32, "near_atoms_angstrom": {"Ga78": [-1.68, -1.84, -1.85], "Ga93": [-1.68, 1.87, 1.86], "In75": [1.91, 1.76, -1.75], "In92": [1.91, -1.74, 1.79], "As82": [-2.74, -2.94, 0.02], "As66": [-2.74, 0.02, -2.96], "As98": [-2.74, 0.02, 2.97], "As81": [-2.75, 2.98, -0.01], "As69": [-0.05, 2.92, -2.93], "As102": [-0.05, -2.92, 2.94], "As70": [0.03, -3.05, -3.04], "As101": [0.05, 3.05, 3.05], "As84": [3.21, -2.98, -0.05], "As68": [3.21, -0.06, -2.99], "As100": [3.21, 0.1, 3.0], "As83": [3.22, 3.02, 0.06], "Al110": [-1.35, -1.42, 4.47]}}, "change of HSE06's formation energy in a cell of twice the area, eV": -0.01}, {"charge": "+2", "formation_energy_eV": {"HSE06": 2.68, "HISS": 2.74}, "in_HSE06": {"net_spin_moment_mu_B": 1, "atoms": [{"atom": "Ga93", "bonds_angstrom": {"As101": 2.408, "As98": 2.417, "As81": 2.42}, "bond_angles_degrees": [117.4, 117.9, 119.6], "iao_charge": 0.22, "iao_charge_in_the_clean_stack": 0.11}, {"atom": "Ga78", "bonds_angstrom": {"As70": 2.408, "As66": 2.416, "As82": 2.421}, "bond_angles_degrees": [117.7, 118.1, 119.9], "iao_charge": 0.23, "iao_charge_in_the_clean_stack": 0.11}, {"atom": "In75", "bonds_angstrom": {"As68": 2.61, "As83": 2.611, "As69": 2.646}, "bond_angles_degrees": [108.8, 109.1, 109.2], "iao_charge": 0.21, "iao_charge_in_the_clean_stack": 0.24}, {"atom": "In92", "bonds_angstrom": {"As100": 2.607, "As84": 2.612, "As102": 2.646}, "bond_angles_degrees": [109.2, 109.3, 110.3], "iao_charge": 0.21, "iao_charge_in_the_clean_stack": 0.24}], "distances_across_the_defect_angstrom": {"In75–In92": 3.88, "Ga93–In75": 4.6, "Ga93–In92": 4.63, "Ga78–In75": 4.64, "Ga78–In92": 4.65, "Ga93–Ga78": 5.17}, "largest_move_of_a_host_atom_angstrom": {"within 5 Å": 0.58, "beyond": 0.13}, "hirshfeld_spins": {"In92": 0.24, "In75": 0.24, "Ga93": 0.04, "As100": 0.04}, "hyperfine_couplings_MHz": [{"atom": "In92", "isotope": "In-115", "isotropic": 446.7, "principal_values": [373.4, 376.5, 590.2]}, {"atom": "In75", "isotope": "In-115", "isotropic": 396.4, "principal_values": [323.7, 327.1, 538.5]}, {"atom": "As100", "isotope": "As-75", "isotropic": 7.6, "principal_values": [-8.1, -6.3, 37.2]}, {"atom": "Ga78", "isotope": "Ga-69", "isotropic": 30.6, "principal_values": [28.3, 28.5, 35.0]}], "localised_orbitals": [{"eV": -0.71, "spin": "up", "filling": 1.0, "share_on_the_near_atoms": 0.38, "largest_shares": {"In92": 0.11, "In75": 0.1, "As100": 0.02, "As83": 0.02}}, {"eV": 0.1, "spin": "down", "filling": 0.0, "share_on_the_near_atoms": 0.74, "largest_shares": {"In92": 0.21, "In75": 0.2, "Ga93": 0.06, "As100": 0.04}}, {"eV": 0.98, "spin": "up", "filling": 0.0, "share_on_the_near_atoms": 0.55, "largest_shares": {"In75": 0.16, "In92": 0.1, "Ga78": 0.07, "As69": 0.04}}, {"eV": 1.13, "spin": "down", "filling": 0.0, "share_on_the_near_atoms": 0.43, "largest_shares": {"Ga78": 0.12, "In75": 0.09, "Ga79": 0.03, "In74": 0.03}}], "included_correction_for_periodic_images_eV": 0.15, "near_atoms_angstrom": {"In75": [1.67, 1.38, -1.36], "In92": [1.68, -1.36, 1.39], "Ga93": [-1.63, 1.85, 1.81], "Ga78": [-1.65, -1.83, -1.82], "As102": [0.01, -2.82, 2.83], "As69": [0.01, 2.83, -2.83], "As66": [-2.74, 0.01, -2.94], "As98": [-2.74, 0.03, 2.95], "As82": [-2.76, -2.95, 0.02], "As81": [-2.75, 2.98, -0.01], "As70": [0.04, -3.06, -3.03], "As101": [0.05, 3.06, 3.03], "As68": [3.18, -0.05, -2.93], "As84": [3.18, -2.94, -0.04], "As100": [3.19, 0.09, 2.95], "As83": [3.18, 2.98, 0.04], "Al110": [-1.33, -1.42, 4.41]}}, "change of HSE06's formation energy in a cell of twice the area, eV": 0.02}, {"charge": "+1", "formation_energy_eV": {"HSE06": 2.1, "HISS": 2.33, "r²SCAN": 2.29}, "in_HSE06": {"net_spin_moment_mu_B": 0, "atoms": [{"atom": "Ga93", "bonds_angstrom": {"As101": 2.411, "As81": 2.419, "As98": 2.42}, "bond_angles_degrees": [117.6, 117.9, 118.9], "iao_charge": 0.21, "iao_charge_in_the_clean_stack": 0.11}, {"atom": "Ga78", "bonds_angstrom": {"As70": 2.411, "As66": 2.416, "As82": 2.419}, "bond_angles_degrees": [117.7, 118.4, 119.5], "iao_charge": 0.23, "iao_charge_in_the_clean_stack": 0.11}, {"atom": "In75", "bonds_angstrom": {"As83": 2.674, "As68": 2.679, "As69": 2.741, "In92": 3.047}, "bond_angles_degrees": [98.7, 99.1, 99.3, 100.6, 101.5, 148.9], "iao_charge": 0.12, "iao_charge_in_the_clean_stack": 0.24}, {"atom": "In92", "bonds_angstrom": {"As100": 2.669, "As84": 2.679, "As102": 2.738, "In75": 3.047}, "bond_angles_degrees": [98.8, 99.8, 100.0, 100.7, 101.2, 148.2], "iao_charge": 0.12, "iao_charge_in_the_clean_stack": 0.24}], "distances_across_the_defect_angstrom": {"In75–In92": 3.05, "Ga93–In75": 4.28, "Ga93–In92": 4.31, "Ga78–In92": 4.35, "Ga78–In75": 4.35, "Ga93–Ga78": 5.15}, "new_bonds_angstrom": {"In75–In92": 3.05}, "largest_move_of_a_host_atom_angstrom": {"within 5 Å": 0.58, "beyond": 0.2}, "localised_orbitals": [{"eV": 1.19, "spin": "both", "filling": 0.0, "share_on_the_near_atoms": 0.48, "largest_shares": {"Ga78": 0.15, "In75": 0.07, "In92": 0.05, "Ga79": 0.03}}, {"eV": 1.41, "spin": "both", "filling": 0.0, "share_on_the_near_atoms": 0.46, "largest_shares": {"Ga78": 0.1, "In75": 0.07, "In92": 0.06, "Ga93": 0.05}}, {"eV": 1.63, "spin": "both", "filling": 0.0, "share_on_the_near_atoms": 0.47, "largest_shares": {"Ga93": 0.12, "In92": 0.06, "Ga78": 0.06, "In75": 0.04}}], "included_correction_for_periodic_images_eV": 0.05, "near_atoms_angstrom": {"In75": [1.48, 1.09, -1.06], "In92": [1.5, -1.06, 1.09], "Ga93": [-1.61, 1.85, 1.79], "Ga78": [-1.64, -1.83, -1.81], "As102": [0.06, -2.72, 2.73], "As69": [0.06, 2.74, -2.73], "As66": [-2.74, 0.01, -2.93], "As98": [-2.74, 0.04, 2.94], "As82": [-2.76, -2.96, 0.01], "As81": [-2.75, 2.99, -0.01], "As68": [3.14, 0.0, -2.86], "As84": [3.14, -2.88, 0.01], "As100": [3.14, 0.04, 2.89], "As83": [3.13, 2.91, 0.0], "As70": [0.05, -3.06, -3.02], "As101": [0.06, 3.07, 3.03], "Al110": [-1.31, -1.42, 4.36]}}, "change of HSE06's formation energy in a cell of twice the area, eV": 0.04}, {"charge": "0", "formation_energy_eV": {"HSE06": 2.88, "HISS": 3.32, "r²SCAN": 2.8}, "in_HSE06": {"net_spin_moment_mu_B": 1, "atoms": [{"atom": "Ga93", "bonds_angstrom": {"As101": 2.415, "As81": 2.417, "As98": 2.423}, "bond_angles_degrees": [117.6, 117.8, 119.1], "iao_charge": 0.22, "iao_charge_in_the_clean_stack": 0.11}, {"atom": "Ga78", "bonds_angstrom": {"As70": 2.487, "As82": 2.497, "As66": 2.52}, "bond_angles_degrees": [107.3, 108.1, 108.5], "iao_charge": 0.0, "iao_charge_in_the_clean_stack": 0.11}, {"atom": "In75", "bonds_angstrom": {"As83": 2.678, "As68": 2.681, "As69": 2.734, "In92": 3.01}, "bond_angles_degrees": [99.0, 99.4, 99.7, 100.2, 103.1, 147.3], "iao_charge": 0.13, "iao_charge_in_the_clean_stack": 0.24}, {"atom": "In92", "bonds_angstrom": {"As84": 2.686, "As100": 2.715, "As102": 2.754, "In75": 3.01}, "bond_angles_degrees": [97.2, 97.5, 98.4, 99.9, 102.2, 151.1], "iao_charge": 0.13, "iao_charge_in_the_clean_stack": 0.24}], "distances_across_the_defect_angstrom": {"In75–In92": 3.01, "Ga78–In92": 3.65, "Ga78–In75": 3.81, "Ga93–In92": 4.29, "Ga93–In75": 4.29, "Ga93–Ga78": 4.69}, "new_bonds_angstrom": {"In75–In92": 3.01}, "largest_move_of_a_host_atom_angstrom": {"within 5 Å": 0.65, "beyond": 0.22}, "hirshfeld_spins": {"Ga78": 0.34, "In75": 0.07, "As70": 0.06, "As82": 0.06}, "hyperfine_couplings_MHz": [{"atom": "Ga78", "isotope": "Ga-69", "isotropic": 1989.7, "principal_values": [1924.7, 1925.5, 2119.0]}, {"atom": "In75", "isotope": "In-115", "isotropic": 786.6, "principal_values": [766.5, 777.6, 815.8]}, {"atom": "As82", "isotope": "As-75", "isotropic": 175.0, "principal_values": [158.4, 163.7, 202.9]}, {"atom": "As70", "isotope": "As-75", "isotropic": 144.5, "principal_values": [126.3, 130.7, 176.4]}], "localised_orbitals": [{"eV": 0.38, "spin": "up", "filling": 1.0, "share_on_the_near_atoms": 0.63, "largest_shares": {"Ga78": 0.27, "In75": 0.07, "As82": 0.06, "As66": 0.06}}, {"eV": 1.14, "spin": "down", "filling": 0.0, "share_on_the_near_atoms": 0.55, "largest_shares": {"Ga78": 0.22, "In75": 0.07, "As82": 0.05, "As70": 0.04}}, {"eV": 1.46, "spin": "up", "filling": 0.0, "share_on_the_near_atoms": 0.48, "largest_shares": {"In75": 0.1, "In92": 0.09, "Ga93": 0.08, "As102": 0.03}}, {"eV": 1.52, "spin": "down", "filling": 0.0, "share_on_the_near_atoms": 0.48, "largest_shares": {"Ga93": 0.09, "In75": 0.08, "In92": 0.07, "Ga78": 0.05}}], "included_correction_for_periodic_images_eV": 0.0, "near_atoms_angstrom": {"In92": [1.42, -1.06, 1.01], "In75": [1.48, 1.11, -1.08], "Ga78": [-1.24, -1.53, -1.44], "Ga93": [-1.63, 1.85, 1.79], "As102": [0.05, -2.72, 2.73], "As69": [0.05, 2.75, -2.73], "As66": [-2.68, -0.04, -2.88], "As82": [-2.73, -2.94, -0.02], "As98": [-2.76, 0.04, 2.93], "As81": [-2.76, 2.99, -0.01], "As100": [3.11, 0.01, 2.85], "As84": [3.12, -2.88, -0.01], "As70": [0.02, -3.03, -2.97], "As68": [3.14, -0.01, -2.87], "As83": [3.14, 2.92, -0.02], "As101": [0.06, 3.07, 3.01], "Al110": [-1.32, -1.42, 4.35]}}, "change of HSE06's formation energy in a cell of twice the area, eV": 0.12, "higher_forms_without_the_electronic_search": {"r²SCAN": [{"eV_higher": 0.17, "net_spin_moment_mu_B": 1, "new_bonds_angstrom": {"In75–In92": 3.0}}]}}, {"charge": "−1", "formation_energy_eV": {"HSE06": 3.58, "HISS": 4.29, "r²SCAN": 3.28}, "in_HSE06": {"net_spin_moment_mu_B": 0, "atoms": [{"atom": "Ga93", "bonds_angstrom": {"As101": 2.416, "As81": 2.42, "As98": 2.435}, "bond_angles_degrees": [117.3, 118.5, 118.5], "iao_charge": 0.22, "iao_charge_in_the_clean_stack": 0.11}, {"atom": "Ga78", "bonds_angstrom": {"As82": 2.492, "As70": 2.521, "As66": 2.633, "In92": 2.832}, "bond_angles_degrees": [99.2, 102.8, 103.6, 107.4, 108.9, 133.3], "iao_charge": -0.05, "iao_charge_in_the_clean_stack": 0.11}, {"atom": "In75", "bonds_angstrom": {"As83": 2.628, "As68": 2.709, "As69": 2.727, "In92": 2.937}, "bond_angles_degrees": [97.1, 98.8, 101.3, 102.6, 114.8, 135.3], "iao_charge": 0.09, "iao_charge_in_the_clean_stack": 0.24}, {"atom": "In92", "bonds_angstrom": {"As84": 2.745, "As102": 2.82, "Ga78": 2.832, "In75": 2.937}, "bond_angles_degrees": [85.3, 94.3, 96.4, 103.9, 106.6, 160.5], "iao_charge": 0.09, "iao_charge_in_the_clean_stack": 0.24}, {"atom": "As100", "bonds_angstrom": {"Ga95": 2.479, "Al112": 2.49, "In107": 2.601}, "bond_angles_degrees": [101.6, 103.6, 106.3], "iao_charge": -0.26, "iao_charge_in_the_clean_stack": -0.23}], "distances_across_the_defect_angstrom": {"Ga78–In92": 2.83, "In75–In92": 2.94, "Ga78–In75": 3.91, "Ga93–In92": 4.14, "Ga93–In75": 4.27, "Ga93–Ga78": 4.62}, "new_bonds_angstrom": {"In75–In92": 2.94, "Ga78–In92": 2.83}, "broken_bonds_angstrom": {"In92–As100": 3.04}, "largest_move_of_a_host_atom_angstrom": {"within 5 Å": 1.1, "beyond": 0.24}, "localised_orbitals": [{"eV": 0.43, "spin": "both", "filling": 1.0, "share_on_the_near_atoms": 0.65, "largest_shares": {"Ga78": 0.15, "In75": 0.13, "In92": 0.09, "As82": 0.05}}, {"eV": 1.65, "spin": "both", "filling": 0.0, "share_on_the_near_atoms": 0.4, "largest_shares": {"Ga93": 0.13, "In92": 0.06, "In75": 0.04, "Ga78": 0.03}}], "included_correction_for_periodic_images_eV": 0.0, "near_atoms_angstrom": {"In92": [1.02, -1.11, 0.63], "In75": [1.55, 1.26, -1.04], "Ga78": [-1.08, -1.63, -1.2], "Ga93": [-1.61, 1.87, 1.78], "As66": [-2.55, -0.1, -2.75], "As102": [0.03, -2.72, 2.72], "As69": [0.07, 2.8, -2.74], "As98": [-2.75, 0.04, 2.91], "As100": [2.99, -0.1, 2.72], "As81": [-2.77, 3.02, -0.02], "As82": [-2.78, -3.0, 0.0], "As84": [3.06, -2.83, -0.01], "As68": [3.14, 0.04, -2.86], "As70": [0.01, -3.06, -2.97], "As101": [0.07, 3.08, 3.02], "As83": [3.21, 3.0, 0.02], "Al110": [-1.33, -1.43, 4.33], "In107": [1.66, 1.43, 4.35], "Ga95": [4.47, 1.47, 1.51], "Al112": [4.44, -1.37, 4.29]}}, "change of HSE06's formation energy in a cell of twice the area, eV": 0.25, "higher_forms_without_the_electronic_search": {"r²SCAN": [{"eV_higher": 0.07, "net_spin_moment_mu_B": 0, "new_bonds_angstrom": {"In75–In92": 3.23, "Ga78–In92": 2.92}}, {"eV_higher": 0.14, "net_spin_moment_mu_B": 0, "new_bonds_angstrom": {"In75–Ga78": 2.84, "In75–In92": 2.94}, "broken_bonds_angstrom": {"In75–As83": 3.08}}, {"eV_higher": 0.35, "net_spin_moment_mu_B": 0, "new_bonds_angstrom": {"In75–In92": 2.92, "In92–Ga93": 2.78}, "broken_bonds_angstrom": {"As84–In92": 3.23}}]}}, {"charge": "−2", "formation_energy_eV": {"HSE06": 4.76, "HISS": 5.72, "r²SCAN": 4.17}, "in_HSE06": {"net_spin_moment_mu_B": 1, "atoms": [{"atom": "Ga93", "bonds_angstrom": {"As101": 2.48, "As98": 2.521, "As81": 2.558, "In92": 2.954}, "bond_angles_degrees": [97.3, 104.6, 105.3, 109.4, 112.2, 126.7], "iao_charge": 0.01, "iao_charge_in_the_clean_stack": 0.11}, {"atom": "Ga78", "bonds_angstrom": {"As82": 2.497, "As70": 2.504, "As66": 2.598, "In92": 2.745}, "bond_angles_degrees": [102.4, 103.0, 104.1, 109.0, 111.9, 125.6], "iao_charge": -0.05, "iao_charge_in_the_clean_stack": 0.11}, {"atom": "In75", "bonds_angstrom": {"As83": 2.619, "As68": 2.677, "As69": 2.691, "In92": 2.958}, "bond_angles_degrees": [103.5, 104.1, 104.6, 105.7, 111.7, 125.2], "iao_charge": 0.15, "iao_charge_in_the_clean_stack": 0.24}, {"atom": "In92", "bonds_angstrom": {"Ga78": 2.745, "As102": 2.854, "Ga93": 2.954, "In75": 2.958}, "bond_angles_degrees": [81.8, 89.2, 94.2, 99.6, 99.9, 170.8], "iao_charge": 0.06, "iao_charge_in_the_clean_stack": 0.24}, {"atom": "As84", "bonds_angstrom": {"Ga80": 2.463, "Ga96": 2.513, "In76": 2.61}, "bond_angles_degrees": [101.1, 105.3, 105.3], "iao_charge": -0.19, "iao_charge_in_the_clean_stack": -0.17}, {"atom": "As100", "bonds_angstrom": {"Ga95": 2.473, "Al112": 2.487, "In107": 2.604}, "bond_angles_degrees": [102.0, 103.0, 104.6], "iao_charge": -0.27, "iao_charge_in_the_clean_stack": -0.23}], "distances_across_the_defect_angstrom": {"Ga78–In92": 2.74, "Ga93–In92": 2.95, "In75–In92": 2.96, "Ga93–In75": 3.87, "Ga78–In75": 4.01, "Ga93–Ga78": 4.18}, "new_bonds_angstrom": {"In75–In92": 2.96, "Ga78–In92": 2.74, "In92–Ga93": 2.95}, "broken_bonds_angstrom": {"As84–In92": 3.14, "In92–As100": 3.19}, "largest_move_of_a_host_atom_angstrom": {"within 5 Å": 1.47, "beyond": 0.28}, "hirshfeld_spins": {"Ga93": 0.17, "In75": 0.16, "In92": 0.12, "As98": 0.06}, "hyperfine_couplings_MHz": [{"atom": "In75", "isotope": "In-115", "isotropic": 1753.5, "principal_values": [1697.2, 1706.5, 1856.8]}, {"atom": "Ga93", "isotope": "Ga-69", "isotropic": 865.1, "principal_values": [823.2, 827.1, 944.8]}, {"atom": "In92", "isotope": "In-115", "isotropic": -288.3, "principal_values": [-343.2, -331.3, -190.3]}, {"atom": "As98", "isotope": "As-75", "isotropic": 150.1, "principal_values": [130.1, 133.2, 187.1]}], "localised_orbitals": [{"eV": 0.41, "spin": "up", "filling": 1.0, "share_on_the_near_atoms": 0.63, "largest_shares": {"Ga78": 0.15, "In92": 0.09, "As100": 0.07, "Ga93": 0.06}}, {"eV": 0.5, "spin": "down", "filling": 1.0, "share_on_the_near_atoms": 0.64, "largest_shares": {"Ga78": 0.16, "In92": 0.1, "As100": 0.07, "In75": 0.06}}, {"eV": 0.7, "spin": "up", "filling": 1.0, "share_on_the_near_atoms": 0.66, "largest_shares": {"In75": 0.14, "Ga93": 0.12, "In92": 0.1, "As68": 0.06}}, {"eV": 1.27, "spin": "down", "filling": 0.0, "share_on_the_near_atoms": 0.63, "largest_shares": {"Ga93": 0.14, "In75": 0.14, "In92": 0.1, "As98": 0.05}}], "included_correction_for_periodic_images_eV": 0.07, "near_atoms_angstrom": {"In92": [0.6, -0.77, 0.68], "Ga78": [-1.12, -1.62, -1.28], "In75": [1.6, 1.32, -1.17], "Ga93": [-1.15, 1.44, 1.56], "As66": [-2.59, -0.09, -2.78], "As102": [0.01, -2.69, 2.7], "As81": [-2.63, 2.9, 0.07], "As69": [0.06, 2.82, -2.78], "As100": [2.96, -0.11, 2.71], "As98": [-2.74, 0.06, 2.94], "As84": [2.99, -2.72, 0.1], "As82": [-2.78, -2.99, -0.01], "As70": [0.03, -3.08, -2.96], "As68": [3.18, 0.0, -2.88], "As101": [0.03, 3.05, 3.03], "As83": [3.21, 2.99, 0.04], "Al110": [-1.37, -1.44, 4.33], "In107": [1.67, 1.47, 4.33], "In76": [1.68, -4.4, -1.4], "Ga95": [4.48, 1.45, 1.52], "Ga80": [4.51, -1.53, -1.42], "Al112": [4.44, -1.36, 4.27], "Ga96": [4.46, -4.29, 1.41]}}, "change of HSE06's formation energy in a cell of twice the area, eV": 0.09, "higher_forms_without_the_electronic_search": {"r²SCAN": [{"eV_higher": 0.08, "net_spin_moment_mu_B": 1, "new_bonds_angstrom": {"In75–Ga78": 2.75, "In75–In92": 2.97, "In75–Ga93": 2.82}, "broken_bonds_angstrom": {"As68–In75": 3.17, "In75–As83": 3.27}}, {"eV_higher": 0.55, "net_spin_moment_mu_B": 1, "new_bonds_angstrom": {"In75–In92": 2.91, "Ga78–In92": 2.86}}]}}, {"charge": "−3", "formation_energy_eV": {"HSE06": 5.75, "HISS": 6.88, "r²SCAN": 4.93}, "in_HSE06": {"net_spin_moment_mu_B": 0, "atoms": [{"atom": "Ga93", "bonds_angstrom": {"As101": 2.493, "As98": 2.499, "As81": 2.572, "In92": 2.661}, "bond_angles_degrees": [102.5, 102.7, 107.0, 111.2, 113.7, 119.6], "iao_charge": -0.04, "iao_charge_in_the_clean_stack": 0.11}, {"atom": "Ga78", "bonds_angstrom": {"As82": 2.497, "As70": 2.51, "As66": 2.578, "In92": 2.677}, "bond_angles_degrees": [102.8, 104.0, 105.9, 109.0, 115.7, 118.8], "iao_charge": -0.04, "iao_charge_in_the_clean_stack": 0.11}, {"atom": "In75", "bonds_angstrom": {"As83": 2.634, "As68": 2.653, "As69": 2.733, "In92": 2.806}, "bond_angles_degrees": [101.8, 103.9, 104.9, 113.0, 115.1, 116.6], "iao_charge": 0.1, "iao_charge_in_the_clean_stack": 0.24}, {"atom": "In92", "bonds_angstrom": {"Ga93": 2.661, "Ga78": 2.677, "In75": 2.806, "As102": 2.991}, "bond_angles_degrees": [93.5, 96.1, 97.9, 100.2, 104.2, 157.2], "iao_charge": 0.01, "iao_charge_in_the_clean_stack": 0.24}, {"atom": "As84", "bonds_angstrom": {"Ga80": 2.46, "Ga96": 2.474, "In76": 2.605}, "bond_angles_degrees": [99.9, 103.9, 105.2], "iao_charge": -0.21, "iao_charge_in_the_clean_stack": -0.17}, {"atom": "As100", "bonds_angstrom": {"Ga95": 2.477, "Al112": 2.481, "In107": 2.605}, "bond_angles_degrees": [101.9, 102.4, 104.5], "iao_charge": -0.27, "iao_charge_in_the_clean_stack": -0.23}], "distances_across_the_defect_angstrom": {"Ga93–In92": 2.66, "Ga78–In92": 2.68, "In75–In92": 2.81, "Ga78–In75": 3.99, "Ga93–In75": 4.07, "Ga93–Ga78": 4.21}, "new_bonds_angstrom": {"In75–In92": 2.81, "Ga78–In92": 2.68, "In92–Ga93": 2.66}, "broken_bonds_angstrom": {"As84–In92": 3.54, "In92–As100": 3.37}, "largest_move_of_a_host_atom_angstrom": {"within 5 Å": 1.83, "beyond": 0.32}, "localised_orbitals": [{"eV": 0.57, "spin": "both", "filling": 1.0, "share_on_the_near_atoms": 0.63, "largest_shares": {"Ga78": 0.14, "In92": 0.1, "As100": 0.07, "Ga93": 0.06}}, {"eV": 0.81, "spin": "both", "filling": 1.0, "share_on_the_near_atoms": 0.66, "largest_shares": {"In75": 0.16, "In92": 0.12, "Ga93": 0.08, "As68": 0.05}}], "included_correction_for_periodic_images_eV": 0.18, "near_atoms_angstrom": {"In92": [0.33, -0.49, 0.6], "In75": [1.67, 1.2, -1.19], "Ga78": [-1.17, -1.6, -1.31], "Ga93": [-1.23, 1.39, 1.65], "As102": [0.03, -2.64, 2.66], "As66": [-2.61, -0.07, -2.81], "As81": [-2.63, 2.89, 0.1], "As69": [0.1, 2.8, -2.77], "As100": [2.94, -0.12, 2.69], "As84": [3.03, -2.73, 0.15], "As82": [-2.79, -2.99, -0.01], "As98": [-2.84, 0.06, 3.03], "As70": [0.04, -3.08, -2.94], "As101": [0.0, 3.05, 3.05], "As83": [3.2, 2.97, 0.01], "As68": [3.26, -0.02, -2.92], "Al110": [-1.39, -1.45, 4.31], "In107": [1.65, 1.46, 4.31], "In76": [1.71, -4.39, -1.36], "Ga95": [4.47, 1.45, 1.52], "Ga80": [4.53, -1.57, -1.42], "Al112": [4.42, -1.36, 4.26], "Ga96": [4.47, -4.33, 1.37]}}, "change of HSE06's formation energy in a cell of twice the area, eV": 0.18, "higher_forms_without_the_electronic_search": {"r²SCAN": [{"eV_higher": 0.26, "net_spin_moment_mu_B": 0, "new_bonds_angstrom": {"In75–Ga78": 2.68, "In75–In92": 2.79, "In75–Ga93": 2.64}, "broken_bonds_angstrom": {"As68–In75": 3.48, "In75–As83": 3.44}}, {"eV_higher": 0.59, "net_spin_moment_mu_B": 0, "new_bonds_angstrom": {"In75–Ga78": 2.56, "Ga78–In92": 2.55, "Ga78–Ga93": 2.4}, "broken_bonds_angstrom": {"As66–Ga78": 3.88, "As70–Ga78": 4.26, "Ga78–As82": 3.91}}]}}], "charges_tried_and_not_held": {"r²SCAN": {"+2": "a hole lay in the stack's own filled states, wholly or in part", "−4": "an electron lay in the stack's own empty states, wholly or in part"}}, "agreement_of_the_functionals": {"formation_energies_of_one_sign": "7 of 7"}, "run_times": ["r²SCAN relaxation in our DFT code (192 atoms): 98 s on 16 vCPUs (AMD EPYC).", "search of the defect's forms with the learned potential PET-MAD, 2 runs (191 atoms): 117 to 231 s each on 16 vCPUs (AMD EPYC, Intel Xeon).", "r²SCAN single point with a search for lower states in our DFT code (192 atoms): 137 s on 32 vCPUs (AMD EPYC).", "r²SCAN rough single points on the proposed forms in our DFT code, 6 runs (191 atoms): 137 to 568 s each on 16 vCPUs (AMD EPYC, AMD EPYC 9755, Intel Xeon, Intel Xeon 6975P-C).", "r²SCAN relaxation in our DFT code, 61 runs (191 to 192 atoms): 13 to 58 s each on one H100.", "relaxations with a learned potential, and not DFT, 12 runs (191 atoms): 6 to 15 s each on one shared H100.", "r²SCAN single point with a search for lower states in our DFT code, 6 runs (191 atoms): 16 to 23 s each on one H100.", "HSE06 relaxation in our DFT code (192 atoms): 211 s on 32 vCPUs (AMD EPYC).", "HSE06 single point with a search for lower states in our DFT code (192 atoms): 59 s on one H200.", "HSE06 relaxation in our DFT code, 20 runs (191 to 384 atoms): 19 to 205 s each on one H100.", "HSE06 single point with a search for lower states in our DFT code, 17 runs (191 atoms): 59 to 82 s each on one H100.", "HISS single point with a search for lower states in our DFT code, 8 runs (191 to 192 atoms): 79 to 96 s each on one H100.", "TASK single point with a search for lower states in our DFT code, 7 runs (191 atoms): 17 to 26 s each on one H100.", "TASK single point with a search for lower states in our DFT code (192 atoms): 144 s on 32 vCPUs (AMD EPYC)."]}